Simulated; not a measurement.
{"formula": "BaCrSe2F", "space_group": "P2_1/m", "property": "band gap", "method": {"name": "HSE06, without phonons or spin–orbit coupling", "program": "dft", "known_error": "In our tests on 44 magnetic insulators of 3d metals, HSE06 missed the measured gap, mostly an edge of absorption, by 0.7 eV on average, and was usually too wide."}, "notes": ["The least direct gap is taken within one spin.", "HSE06's band edges were sought on its k-mesh, at points where the ground state's bands lie at or near their edges, and where its own levels pointed to a narrower gap. So a place that symmetry doesn't fix is usually taken from those bands, and is only rough.", "Coordinates of k are in the reciprocal axes of the conventional cell.", "The remaining notes are on the crystal's structure and ground state.", "r²SCAN can choose the wrong magnetic order, or give one to a crystal that really has none."], "caution": "The crystal's structure or ground state is in some doubt; see the notes after the results.", "structure": {"cell": {"a": 7.198, "b": 3.954, "c": 8.444, "beta": 106.55}, "sites": [["Ba", "2e", 0.1856, 0.25, 0.3118], ["Cr", "2e", 0.3298, 0.25, 0.8355], ["Se", "2e", 0.6629, 0.25, 0.3621], ["Se", "2e", 0.6896, 0.25, 0.9678], ["F", "2e", 0.0448, 0.25, 0.7544]], "relaxed_in": "r²SCAN", "starting_structure": "a calculated one from the Alexandria database"}, "values": {"band_gap_eV": 1.64, "gap_type": "indirect", "valence_top_at": "Γ", "conduction_bottom_at": "near k = (0.07, 0.25, −0.5)", "least_direct_gap_eV": 2.14, "least_direct_gap_at": "near k = (0.3, 0, 0.03)"}, "ground_state": {"method": "r²SCAN", "program": "dft", "energy_above_hull_meV_per_atom": 31, "band_gap_eV": 1.27, "magnetic_order": "ferromagnetic", "kind_of_order_is_decided_in_this_method": false}, "notes_on_the_results": {"notes": ["Both edges belong to the majority spin.", "The remaining notes are on the crystal's structure and ground state.", "The magnetic order is undecided, since the lowest states are too close to rank with confidence.", "The gap depends on the order: in r²SCAN and on the same k-points, another state, with opposed spins and no net moment, has a gap that is 0.06 eV wider."]}, "run_times": {"this_property": ["HSE06 single point with band energies (10 atoms, 36 k-points, bands at 8 k-points, spin-polarised): 38 s on 16 vCPUs (AMD EPYC).", "PBEsol+U single point (10 atoms, 12 k-points, spin-polarised): 8 s on 4 vCPUs (AMD EPYC).", "HSE06 single point (10 atoms, 36 k-points, spin-polarised): 25 s on 16 vCPUs (AMD EPYC).", "Together these used 17 vCPU-minutes."]}}